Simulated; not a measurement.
{"step": "Ti(N(CH3)2)3(Cp)* → Ti(N(CH3)2)2(Cp)* + N(CH3)2*", "abbreviations": {"Cp": "cyclopentadienyl, C5H5"}, "face": "Al₃Ti(110)", "about": "Part of a network of reactions for the thermal atomic layer deposition of Al3Ti on itself. The slab was cut from the crystal at rev-vdW-DF2's lattice (a = 3.833, c = 8.610 Å), and is 8.1 Å thick, with its lowest 57% of atoms held and Al outermost. In rev-vdW-DF2 it had the lowest surface energy of 23 endings of 9 low-index faces that aren't polar, each in its smallest cell, at chemical potentials midway between those of the film's equilibria with its two neighbouring solids. In rev-vdW-DF2's tests of this slab with Cl, CO and an adatom, a finer k-mesh than the energies' moved an energy of adsorption by up to 0.03 eV (1.9%), a wider cell (where the site was the same) by 0.007 eV (0.5%), and more held layers by 0.07 eV (4.5%), where the percentages are of those energies' mean size.", "method": "Plane-wave PAW DFT in our DFT code. rev-vdW-DF2 made the structures and vibrations, from starts that learned potentials proposed, and r²SCAN+rVV10, optB88-vdW and RPBE are single points on those structures. optB88-vdW is close kin to rev-vdW-DF2, so their agreement shows little, and RPBE has no dispersion, so it binds large fragments too weakly. A star marks what is adsorbed. Each fragment is alone in its cell on a clean face, where a film that grows is crowded and rough. Energies are electronic, with no zero-point energy unless they say so. The slab is Al88Ti24, with its lowest 64 atoms held, in a cell of 1.87 nm² by 27.5 Å, with a dipole correction. Its k-mesh is 2×2 shifted for structures and 2×2 shifted for energies, which are extrapolated from a Gaussian smearing of 0.2 eV. Each energy had a search for lower electronic states. rev-vdW-DF2's also tested for a magnet, and the other methods have spin only where it found one. Wavenumbers are with the slab held still, so by the reduced mass the stretch of a bond to one of its atoms is too low, by up to about half where that atom is much the lighter. Reactants and products are each at their lowest found, and apart, from runs that aren't among those timed here. For a metal complex that any cycle doses, a whole silane, H2, O2, O3 and N2O, that is only among the forms in which it lands from the gas. Free molecules and solids were relaxed in rev-vdW-DF2 too, in cells and meshes of their own, and each method has one cutoff for them and the slab. Atoms count as bonded within 1.22 times the sum of their covalent radii plus 0.1 Å, and hollows of different stacking aren't told apart.", "search": "The learned potential PET-MAD began 18 scans and 40 guesses with the bonds half made, and refined the lowest, which it also tried at 24 other places. Another learned potential climbed from 32 copies of the lowest tops. DFT tried 3 of the lowest paths, and a lower one may exist. Moves between sites and conformers are taken to be faster than the step. One calculator jumped between all these structures, which is the likely cause of any warning on its trajectory's energy.", "known_errors": ["Against 15 barriers of small molecules on Ru, Rh, Ir and NiAl, derived from measurements (three are those of functionals that match molecular beams, one of them RPBE), the mean absolute error was 0.41 eV (46% of the mean size) in rev-vdW-DF2, 0.50 (55%) in r²SCAN+rVV10, 0.35 (39%) in optB88-vdW and 0.16 (18%) in RPBE. On average rev-vdW-DF2 put the 7 from the gas 0.56 eV (77%) too low, the 5 splittings on the surface 0.29 eV (31%) too low and the 3 recombinations 0.28 eV (22%) too high. In rev-vdW-DF2, 29 differences between them of over 0.2 eV (0.87 on average) were 58% off, and 86% had the right sign. So rev-vdW-DF2 missed our pass mark (0.2 eV and 25%, with differences under 50% off and 85% right in sign). RPBE met it. Trends between faces are barely tested. No measured case had a halogen, a precursor or a large ligand, or was on Mo or a silicide.", "In all 26 whole reactions that were checked against tabulated enthalpies (of metal halides, carbonyls and RuO₄), all four methods put the way from the gaseous precursor to the film too far uphill, by a mean 1.6 to 1.9 eV a molecule (47% to 57% of the mean size). Their spread doesn't show this error, and how it's shared among the steps is unknown.", "A random 162 steps were searched again on PET-MAD alone, about three times as hard and from another seed. In rev-vdW-DF2 its top was over 0.1 eV lower (about 14% of a typical barrier) in 24, and that much higher in 11. Only 10 of the lower ones were converged saddles that lead to the products, and those were at most 0.5 eV lower.", "As a test of the program alone, VASP made r²SCAN+rVV10 single points on the same structures for 1099 steps of smaller fragments without spin. Its barriers differed from our DFT code's by a mean 0.004 eV (0.6% of their mean size), and by at most 0.03."], "outcome": "The top is a saddle that was converged on DFT's forces, with a negative curvature along its mode. DFT relaxations from its two sides gave the structures before and after it. Those could stop at 0.05 eV/Å, so either may be a shelf and no true minimum.", "top_above_the_reactants_eV": {"rev-vdW-DF2": 0.58, "r²SCAN+rVV10": 0.39, "optB88-vdW": 0.54, "RPBE": 0.92, "range": "0.53 eV, 87% of their mean size (0.19 eV without RPBE)"}, "top_above_the_free_molecule_eV": {"rev-vdW-DF2": -0.53, "r²SCAN+rVV10": -0.8, "optB88-vdW": -0.7, "RPBE": 1.48, "range": "2.28 eV, 260% of their mean size (0.27 eV without RPBE)", "signs": "differ, but only by RPBE's"}, "reaction_energy_eV": {"rev-vdW-DF2": -1.54, "r²SCAN+rVV10": -1.67, "optB88-vdW": -1.45, "RPBE": -1.04, "range": "0.63 eV, 44% of their mean size (0.22 eV without RPBE)", "signs": "agree"}, "rates": {"about": "By transition-state theory, at kT/h over the highest in free energy of the top and the two sides, with no tunnelling, diffusion or count of equivalent paths. Where two fragments meet, a constant is per site, and is to be multiplied by both coverages. The adsorbate's atoms vibrate harmonically on a rigid slab, with imaginary modes and those under 50 cm⁻¹ raised to that, which understates the entropy of what is loosely bound.", "°C": [200, 300, 400], "forward": {"rev-vdW-DF2_zero_point_change_to_the_top_eV": -0.02, "rev-vdW-DF2_prefactor_over_the_top_at_300_°C_per_s": "4.4e+11", "log10_rate_constant_per_s": {"rev-vdW-DF2": [5.7, 6.7, 7.5], "r²SCAN+rVV10": [7.7, 8.4, 8.9], "optB88-vdW": [6.2, 7.1, 7.8], "RPBE": [2.1, 3.7, 4.9], "range": [5.6, 4.7, 4.0], "range_without_RPBE": [2.0, 1.7, 1.4]}}, "backward": {"rev-vdW-DF2_zero_point_change_to_the_top_eV": -0.04, "rev-vdW-DF2_prefactor_over_the_top_at_300_°C_per_s": "1.3e+13", "log10_rate_constant_per_s": {"rev-vdW-DF2": [-9.1, -5.2, -2.4], "r²SCAN+rVV10": [-8.5, -4.7, -2.0], "optB88-vdW": [-7.7, -4.0, -1.5], "RPBE": [-7.4, -3.8, -1.3], "range": [1.7, 1.4, 1.1], "range_without_RPBE": [1.4, 1.2, 0.9]}}, "from_the_gas": {"about": "Of an ideal gas that is trapped at every collision, and then either leaves or takes this step, on 15 sites a nm².", "collisions_per_site_and_s_at_10_Pa": [5200.0, 4700.0, 4300.0], "log10_chance_per_collision": {"rev-vdW-DF2": [-3.8, -4.6, -5.1], "r²SCAN+rVV10": [-0.9, -2.1, -3.0], "optB88-vdW": [-2.0, -3.1, -3.8], "RPBE": [-25.1, -22.2, -20.1], "range": [24.2, 20.1, 17.1], "range_without_RPBE": [2.9, 2.5, 2.1]}}}, "in_rev-vdW-DF2": {"apart": {"Ti(N(CH3)2)3(Cp)*": "N to 1 Al", "Ti(N(CH3)2)2(Cp)*": "Ti to 4 Al and 1 Ti; N to 1 Al (×2)", "N(CH3)2*": "N to 2 Al"}, "along_the_path": {"before": {"eV_against_the_top_on_the_structures_mesh": -0.08, "parting_Ti1–N6_Å": 2.4, "bonded": "N to 1 Al (×3)"}, "top": {"eV_against_the_top_on_the_structures_mesh": 0.0, "parting_Ti1–N6_Å": 3.01, "bonded": "Ti to 2 Al; N to 1 Al (×3)"}, "after": {"eV_against_the_top_on_the_structures_mesh": -0.56, "parting_Ti1–N6_Å": 4.31, "bonded": "Ti to 2 Al and 1 Ti; N to 1 Al (×3)"}}, "at_the_top": {"bonds_to_the_slab_Å": {"Ti1–Al(s)": [3.2, 3.29], "N6–Al(s)": [1.93], "N15–Al(s)": [2.03], "N24–Al(s)": [2.06]}, "own_bonds_Å": {"C2–N6": 1.47, "N6–C7": 1.47, "Ti1–N15": 2.2, "C11–N15": 1.48, "N15–C16": 1.48, "Ti1–N24": 2.17, "C20–N24": 1.48, "N24–C25": 1.47, "Ti1–C29": 2.4, "Ti1–C31": 2.38, "C29–C31": 1.42, "Ti1–C33": 2.41, "C31–C33": 1.42, "Ti1–C35": 2.44, "C33–C35": 1.41, "Ti1–C37": 2.43, "C29–C37": 1.41, "C35–C37": 1.42}, "bader_charge_e": -1.28, "bader_charges_e": {"Ti1": 1.59, "C2": 0.29, "N6": -1.32, "C7": 0.31, "C11": 0.28, "N15": -1.33, "C16": 0.29, "C20": 0.28, "N24": -1.31, "C25": 0.29, "C29": -0.13, "C31": -0.16, "C33": -0.13, "C35": -0.12, "C37": -0.15}, "work_function_eV": {"clean": 4.31, "with_it": 3.54}, "moment_of_the_cell_μB": 0.93, "largest_move_of_a_slab_atom_Å": 0.32, "wavenumbers_cm-1": "46i 53 56 61 68 78 91 115 130 158 159 166 170 189 204 213 228 234 240 248 251 259 279 290 297 304 307 313 352 370 380 429 447 465 481 505 584 589 785 794 807 831 835 869 879 883 885 899 1001 1004 1006 1012 1024 1049 1050 1059 1061 1067 1082 1088 1090 1106 1107 1118 1143 1180 1181 1189 1252 1370 1373 1377 1380 1384 1394 1396 1397 1402 1404 1409 1415 1423 1427 1432 1434 1439 1441 1442 1442 1454 1460 2783 2789 2835 2843 2885 2892 2896 2901 2909 2927 2942 2943 2957 2962 2981 3012 3021 3055 3136 3149 3159 3168 3223", "structure_Å": "Ti1 0.00 0.00 2.81; C2 -2.09 -3.20 2.62; H3 -2.45 -4.13 2.13; H4 -2.16 -3.38 3.71; H5 -2.80 -2.40 2.37; N6 -0.72 -2.85 2.20; C7 0.19 -3.80 2.84; H8 -0.06 -4.86 2.60; H9 1.23 -3.64 2.51; H10 0.17 -3.71 3.94; C11 -2.07 2.01 2.55; H12 -2.25 2.19 3.62; H13 -2.54 1.06 2.25; H14 -2.62 2.81 2.00; N15 -0.63 2.02 2.22; C16 -0.06 3.29 2.72; H17 0.05 3.30 3.82; H18 -0.71 4.14 2.43; H19 0.92 3.49 2.27; C20 2.89 1.36 2.67; H21 2.39 2.29 2.37; H22 3.06 1.38 3.75; H23 3.87 1.34 2.16; N24 2.09 0.17 2.27; C25 2.87 -1.00 2.69; H26 2.38 -1.94 2.40; H27 3.05 -0.99 3.78; H28 3.89 -0.99 2.22; C29 -0.73 -1.25 4.73; H30 -1.20 -2.22 4.63; C31 0.66 -1.01 4.86; H32 1.43 -1.77 4.87; C33 0.84 0.39 5.04; H34 1.78 0.91 5.20; C35 -0.44 1.00 5.00; H36 -0.64 2.06 5.12; C37 -1.41 -0.01 4.80; H38 -2.48 0.13 4.72; Al(s) 1.87 0.29 0.23; Al(s) -0.32 1.99 0.22; Al(s) -0.66 -2.81 0.27"}}, "notes": ["Ti(N(CH3)2)3(Cp)* is taken as it lands from the gas, with no full bond from its Ti to the slab. A form with one may be much lower, and may be the one in which it lands on another face.", "Whatever has over nine atoms other than H is in a wider cell than the rest. Each energy is taken against its own cell's clean slab.", "In RPBE the reactant lies above the free molecule at this structure, so that method's rates here mean little."], "doubts": ["Some of these results are doubtful; see the notes after them."], "notes_on_the_results": {"doubts": ["Ti(N(CH3)2)2(Cp)* has a moment in r²SCAN+rVV10 that differs from rev-vdW-DF2's by over 2 μB, so that energy may include the slab's own magnetism.", "The top has a moment in r²SCAN+rVV10 that differs from rev-vdW-DF2's by over 2 μB, so that energy may include the slab's own magnetism."]}, "run_times": ["a search for a fragment's poses with the learned potential PET-MAD (150 atoms): 1,483 s on 16 vCPUs (AMD EPYC).", "a search for a step's saddles with the learned potential PET-MAD (150 atoms): 2,096 s on 16 vCPUs (AMD EPYC).", "rev-vdW-DF2 search for a saddle and its ends in our DFT code, with the learned potential PET-MAD choosing the steps (150 atoms): 4,876 s on 16 vCPUs (Intel Xeon).", "rev-vdW-DF2 relaxation of a slab in our DFT code (112 atoms): 39 s on 16 vCPUs (AMD EPYC).", "rev-vdW-DF2 single point on a slab in our DFT code, with a search for lower electronic states, 3 runs (112 to 150 atoms): 21 to 316 s each on 16 vCPUs (AMD EPYC, Intel Xeon).", "r²SCAN+rVV10 single point on a slab in our DFT code, with a search for lower electronic states, 2 runs (112 to 150 atoms): 121 to 2,409 s each on 16 vCPUs (AMD EPYC, Intel Xeon).", "optB88-vdW single point on a slab in our DFT code, with a search for lower electronic states, 2 runs (112 to 150 atoms): 41 to 417 s each on 16 vCPUs (AMD EPYC, Intel Xeon).", "RPBE single point on a slab in our DFT code, with a search for lower electronic states, 2 runs (112 to 150 atoms): 27 to 784 s each on 16 vCPUs (AMD EPYC, Intel Xeon).", "searches for saddles and their ends with a learned potential, and not DFT (150 atoms): 25 s on one shared H100.", "rev-vdW-DF2 force constants of an adsorbate by finite differences in our DFT code, 7 runs (150 atoms): 1,163 to 3,389 s each on 16 vCPUs (AMD EPYC, Intel Xeon)."]}